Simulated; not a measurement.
{"step": "COH* → OH* + C*", "face": "tetragonal MoSi₂(110)", "about": "Part of a network of reactions for the thermal atomic layer deposition of MoSi2 on itself. The slab was cut from the crystal at rev-vdW-DF2's lattice (a = 3.215, c = 7.867 Å), and is 6.8 Å thick, with its lowest 50% of atoms held and Mo and Si outermost. In rev-vdW-DF2 its surface energy is 8% above that of the lowest face that was tried, (112), at chemical potentials midway between those of the film's equilibria with its two neighbouring solids. In rev-vdW-DF2's tests of this slab with Cl, CO and an adatom, a finer k-mesh than the energies' moved an energy of adsorption by up to 0.005 eV (0.2%), a wider cell (where the site was the same) by 0.007 eV (0.3%), and more held layers by 0.04 eV (2.1%), where the percentages are of those energies' mean size. The film is taken to be this form of the crystal, though it may grow in another, or be amorphous.", "method": "Plane-wave PAW DFT in our DFT code. rev-vdW-DF2 made the structures and vibrations, from starts that learned potentials proposed, and r²SCAN+rVV10, optB88-vdW and RPBE are single points on those structures. optB88-vdW is close kin to rev-vdW-DF2, so their agreement shows little, and RPBE has no dispersion, so it binds large fragments too weakly. A star marks what is adsorbed. Each fragment is alone in its cell on a clean face, where a film that grows is crowded and rough. Energies are electronic, with no zero-point energy unless they say so. The slab is Mo28Si56, with its lowest 42 atoms held, in a cell of 1.25 nm² by 22.5 Å, with a dipole correction. Its k-mesh is 2×2 shifted for structures and 3×3 for energies, which are extrapolated from a Gaussian smearing of 0.2 eV. Each energy had a search for lower electronic states. rev-vdW-DF2's also tested for a magnet, and the other methods have spin only where it found one. Wavenumbers are with the slab held still, so by the reduced mass the stretch of a bond to one of its atoms is too low, by up to about half where that atom is much the lighter. Reactants and products are each at their lowest found, and apart, from runs that aren't among those timed here. Atoms count as bonded within 1.22 times the sum of their covalent radii plus 0.1 Å, and hollows of different stacking aren't told apart.", "search": "The learned potential PET-MAD began 18 scans and 40 guesses with the bonds half made, and refined the lowest, which it also tried at 24 other places. Another learned potential climbed from 32 copies of the lowest tops. DFT tried 2 of the lowest paths, and a lower one may exist. Moves between sites and conformers are taken to be faster than the step. One calculator jumped between all these structures, which is the likely cause of any warning on its trajectory's energy.", "known_errors": ["Against 15 barriers of small molecules on Ru, Rh, Ir and NiAl, derived from measurements (three are those of functionals that match molecular beams, one of them RPBE), the mean absolute error was 0.41 eV (46% of the mean size) in rev-vdW-DF2, 0.50 (55%) in r²SCAN+rVV10, 0.35 (39%) in optB88-vdW and 0.16 (18%) in RPBE. On average rev-vdW-DF2 put the 7 from the gas 0.56 eV (77%) too low, the 5 splittings on the surface 0.29 eV (31%) too low and the 3 recombinations 0.28 eV (22%) too high. In rev-vdW-DF2, 29 differences between them of over 0.2 eV (0.87 on average) were 58% off, and 86% had the right sign. So rev-vdW-DF2 missed our pass mark (0.2 eV and 25%, with differences under 50% off and 85% right in sign). RPBE met it. Trends between faces are barely tested. No measured case had a halogen, a precursor or a large ligand, or was on Mo or a silicide.", "A random 162 steps were searched again on PET-MAD alone, about three times as hard and from another seed. In rev-vdW-DF2 its top was over 0.1 eV lower (about 14% of a typical barrier) in 24, and that much higher in 11. Only 10 of the lower ones were converged saddles that lead to the products, and those were at most 0.5 eV lower.", "As a test of the program alone, VASP made r²SCAN+rVV10 single points on the same structures for 1099 steps of smaller fragments without spin. Its barriers differed from our DFT code's by a mean 0.004 eV (0.6% of their mean size), and by at most 0.03."], "outcome": "The top is a saddle that was converged on DFT's forces, with a negative curvature along its mode. DFT relaxations from its two sides gave the structures before and after it. Those could stop at 0.05 eV/Å, so either may be a shelf and no true minimum.", "top_above_the_reactants_eV": {"rev-vdW-DF2": 0.85, "r²SCAN+rVV10": 0.88, "optB88-vdW": 0.81, "RPBE": 1.04, "range": "0.23 eV, 26% of their mean size (0.07 eV without RPBE)"}, "reaction_energy_eV": {"rev-vdW-DF2": -0.74, "r²SCAN+rVV10": -0.88, "optB88-vdW": -0.8, "RPBE": -0.5, "range": "0.38 eV, 52% of their mean size (0.14 eV without RPBE)", "signs": "agree"}, "rates": {"about": "By transition-state theory, at kT/h over the highest in free energy of the top and the two sides, with no tunnelling, diffusion or count of equivalent paths. Where two fragments meet, a constant is per site, and is to be multiplied by both coverages. The adsorbate's atoms vibrate harmonically on a rigid slab, with imaginary modes and those under 50 cm⁻¹ raised to that, which understates the entropy of what is loosely bound.", "°C": [200, 300, 400], "forward": {"rev-vdW-DF2_zero_point_change_to_the_top_eV": -0.06, "rev-vdW-DF2_prefactor_over_the_top_at_300_°C_per_s": "3.0e+12", "log10_rate_constant_per_s": {"rev-vdW-DF2": [4.0, 5.5, 6.6], "r²SCAN+rVV10": [3.7, 5.2, 6.3], "optB88-vdW": [4.5, 5.9, 6.9], "RPBE": [2.0, 3.8, 5.2], "range": [2.5, 2.1, 1.7], "range_without_RPBE": [0.8, 0.7, 0.6]}}, "backward": {"rev-vdW-DF2_zero_point_change_to_the_top_eV": -0.03, "rev-vdW-DF2_prefactor_over_the_top_at_300_°C_per_s": "8.9e+12", "log10_rate_constant_per_s": {"rev-vdW-DF2": [-3.7, -0.7, 1.3], "r²SCAN+rVV10": [-5.5, -2.3, 0.0], "optB88-vdW": [-3.8, -0.9, 1.2], "RPBE": [-3.2, -0.3, 1.7], "range": [2.3, 2.0, 1.7], "range_without_RPBE": [1.8, 1.6, 1.3]}}}, "in_rev-vdW-DF2": {"apart": {"COH*": "C to 2 Mo and 2 Si", "C*": "C to 2 Mo and 2 Si", "OH*": "O to 1 Mo and 1 Si"}, "along_the_path": {"before": {"eV_against_the_top_on_the_structures_mesh": -0.73, "parting_C1–O2_Å": 1.41, "bonded": "C to 2 Mo and 2 Si"}, "top": {"eV_against_the_top_on_the_structures_mesh": 0.0, "parting_C1–O2_Å": 1.97, "bonded": "C to 2 Mo and 2 Si; O to 1 Mo"}, "after": {"eV_against_the_top_on_the_structures_mesh": -1.02, "parting_C1–O2_Å": 2.97, "bonded": "C to 2 Mo and 2 Si; O to 1 Mo"}}, "at_the_top": {"bonds_to_the_slab_Å": {"C1–Si(s)": [1.8, 1.81], "C1–Mo(s)": [2.36, 2.42], "O2–Mo(s)": [2.17]}, "own_bonds_Å": {"O2–H3": 0.98}, "bader_charge_e": -2.17, "bader_charges_e": {"C1": -1.75, "O2": -0.95, "H3": 0.53}, "work_function_eV": {"clean": 4.45, "with_it": 4.62}, "d_band_centre_of_the_bonded_atoms_when_clean_eV": -0.11, "largest_move_of_a_slab_atom_Å": 0.29, "wavenumbers_cm-1": "366i 156 248 372 478 581 671 842 3622", "structure_Å": "C1 0.00 0.00 0.86; O2 1.45 0.60 2.04; H3 1.72 -0.24 2.46; Si(s) -0.56 1.50 0.02; Si(s) 0.41 -1.52 -0.01; Mo(s) -2.11 -0.75 -0.07; Mo(s) 2.05 0.75 -0.04"}}, "run_times": ["a search for a fragment's poses with the learned potential PET-MAD (87 atoms): 433 s on 16 vCPUs (AMD EPYC).", "a search for a step's saddles with the learned potential PET-MAD (87 atoms): 2,388 s on 16 vCPUs (Intel Xeon).", "rev-vdW-DF2 search for a saddle and its ends in our DFT code, with the learned potential PET-MAD choosing the steps (87 atoms): 565 s on 16 vCPUs (Intel Xeon).", "rev-vdW-DF2 relaxation of a slab in our DFT code (84 atoms): 23 s on 16 vCPUs (AMD EPYC).", "rev-vdW-DF2 single point on a slab in our DFT code, with a search for lower electronic states, 3 runs (84 to 87 atoms): 35 to 324 s each on 16 vCPUs (AMD EPYC, Intel Xeon).", "r²SCAN+rVV10 single point on a slab in our DFT code, with a search for lower electronic states, 2 runs (84 to 87 atoms): 123 to 251 s each on 16 vCPUs (AMD EPYC, Intel Xeon).", "optB88-vdW single point on a slab in our DFT code, with a search for lower electronic states, 2 runs (84 to 87 atoms): 42 to 63 s each on 16 vCPUs (AMD EPYC, Intel Xeon).", "RPBE single point on a slab in our DFT code, with a search for lower electronic states, 2 runs (84 to 87 atoms): 52 to 101 s each on 16 vCPUs (AMD EPYC, Intel Xeon).", "searches for saddles and their ends with a learned potential, and not DFT (87 atoms): 20 s on one shared H100.", "rev-vdW-DF2 force constants of an adsorbate by finite differences in our DFT code (87 atoms): 496 s on 16 vCPUs (Intel Xeon)."]}